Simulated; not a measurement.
{"formula": "Ag2HfS3", "space_group": "Cmce", "property": "band gap", "method": {"name": "HSE06, without phonons or spin–orbit coupling, but for the values that name the coupling", "program": "dft", "known_error": "In our tests on nine compounds of Cu with an early transition metal, HSE06 was usually too wide, by 0.3 eV on average, and in two such oxides of Ag it was within 0.25."}, "notes": ["HSE06's band edges were sought on its k-mesh, at points where the ground state's bands lie at or near their edges, and where its own levels pointed to a narrower gap. So a place that symmetry doesn't fix is usually taken from those bands, and is only rough.", "The change that spin–orbit coupling makes to the gap is from HSE06 made self-consistent with it.", "Coordinates of k are in the reciprocal axes of the conventional cell."], "structure": {"cell": {"a": 11.469, "b": 6.66, "c": 12.773}, "sites": [["Ag", "8e", 0.25, 0.1003, 0.25], ["Ag", "8f", 0, 0.0245, 0.1842], ["Hf", "8d", 0.337, 0, 0], ["S", "8f", 0, 0.1137, 0.623], ["S", "16g", 0.174, 0.1727, 0.8962]], "relaxed_in": "r²SCAN", "starting_structure": "a measured one from the Crystallography Open Database"}, "values": {"band_gap_eV": 1.96, "gap_type": "indirect", "valence_top_at": "Γ", "conduction_bottom_at": "near k = (1, 0, 0.17)", "least_direct_gap_eV": 2.27, "least_direct_gap_at": "near k = (0.89, 0, 0)", "band_gap_with_spin_orbit_eV": 1.95, "least_direct_gap_with_spin_orbit_eV": 2.26}, "ground_state": {"method": "r²SCAN", "program": "dft", "energy_above_hull_meV_per_atom": 7, "band_gap_eV": 1.36, "band_gap_with_spin_orbit_eV": 1.34, "magnetic_order": "none"}, "run_times": {"this_property": ["HSE06 single point with band energies (24 atoms, 32 k-points, bands at 4 k-points): 52 s on 32 vCPUs (AMD EPYC).", "HSE06 single point with band energies (24 atoms, 12 k-points, bands at 2 k-points): 28 s on 16 vCPUs (AMD EPYC).", "HSE06+SOC single point with band energies (24 atoms, 12 k-points, bands at 2 k-points): 8.1 min on 8 vCPUs (Intel Xeon).", "Together these used 1.7 vCPU-hours."]}}